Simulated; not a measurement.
{"formula": "Sr2PaVS6", "space_group": "P2_1/c", "property": "relaxed structure and formation energy", "method": {"name": "r²SCAN", "program": "dft", "known_error": "On compounds of Pa to Cm in our tests, with or without rVV10, it missed over 50 measured formation enthalpies by 0.07 to 0.08 eV per atom and 147 volumes by 2.2% on average. Its competing phases and elements may have used any of our builds. Put on one zero, their energies agreed within 0.13 meV per atom in nine of ten, but about one magnetic run in fifty ended in another state."}, "notes": ["A learned potential took the relaxation's first steps, and DFT finished it. No distortion of lower symmetry was looked for, except any that an order of spins or orbitals brings, so the crystal may be unstable against one.", "The values with spin–orbit coupling rest on a further run, with no atom moved and the spins started along c. All the others leave it out. With Pa to Cm we haven't tested the coupling's effect on the formation energy against measurement, and it can differ much between functionals and between programs.", "The hull is built from a list of measured and predicted phases of these elements, in the same method. Most of those were relaxed by a learned potential and then loosely by DFT, which in a few left the potential's cell as it was.", "In our tests the cohesive energies of 22 transition metals missed by 0.4 eV per atom on average, and a compound carries its elements' errors in proportion.", "In our tests the cohesive energies of Th to Cm missed by up to 1 eV per atom.", "A label such as S1 counts that element's sites, in the structure's order.", "Our list of phases has no other structure of this formula, so none was compared.", "Few compounds of Pa have been made, so a missing competing phase is likelier than usual.", "Protactinium has no stable isotope, so this crystal is radioactive.", "r²SCAN can choose the wrong magnetic order, or give one to a crystal that really has none."], "caution": "Some of these results are doubtful; see the notes after them.", "values": {"formation_energy_eV_per_atom": -1.922, "energy_above_hull_meV_per_atom": 3, "cohesive_energy_eV_per_atom": 5.16, "band_gap_eV": 0.41, "gap_is_direct": false, "least_direct_gap_eV": 0.59, "density_g_per_cm3": 4.56, "volume_Å3_per_atom": 23.65, "magnetic_order": "ferromagnetic", "kind_of_order_is_decided_in_this_method": true, "net_moment_μB_per_formula_unit": 2.0, "formation_energy_with_spin_orbit_eV_per_atom": -1.928, "band_gap_with_spin_orbit_eV": 0.42, "dimensions_of_bonding": 3, "is_polar": false, "nearest_neighbours_Å": {"V–S": 2.43, "Pa–S": 2.61, "Sr–S": 3.0}, "neighbours": {"Sr": "8 S at 3.00 to 3.43 Å [1 more S at 3.90 Å]", "Pa": "6 S (2 at 2.61, 2 at 2.62 and 2 at 2.66 Å) [PaS₆ octahedron]", "V": "6 S (2 at 2.43, 2 at 2.45 and 2 at 2.50 Å) [VS₆ octahedron]", "S1": "1 V at 2.43 Å, 1 Pa at 2.62 Å and 2 Sr at 3.00 and 3.02 Å", "S2": "1 V at 2.45 Å, 1 Pa at 2.66 Å and 3 Sr (1 at 3.02, 1 at 3.19 and 1 at 3.43 Å)", "S3": "1 V at 2.50 Å, 1 Pa at 2.61 Å and 3 Sr (1 at 3.03, 1 at 3.19 and 1 at 3.35 Å)"}, "shortest_distances_of_other_pairs_Å": {"Sr–V": 3.89, "Sr–Pa": 3.93}, "lowest_mixture_of_other_formulas": [{"formula": "SrPa2S6", "space_group": "P-31m", "share_of_atoms": 0.45, "formation_energy_eV_per_atom": -1.946, "structure_is_from": "Alexandria"}, {"formula": "SrS", "space_group": "Fm-3m", "share_of_atoms": 0.3, "formation_energy_eV_per_atom": -2.464, "structure_is_from": "the Materials Project"}, {"formula": "V5S8", "space_group": "C2/m", "share_of_atoms": 0.163, "formation_energy_eV_per_atom": -1.2, "structure_is_from": "the Materials Project"}, {"formula": "V3S4", "space_group": "C2/m", "share_of_atoms": 0.087, "formation_energy_eV_per_atom": -1.304, "structure_is_from": "the Materials Project"}], "energy_above_that_mixture_meV_per_atom": 3}, "structure": {"cell": {"a": 6.775, "b": 7.142, "c": 11.822, "beta": 124.23}, "sites": [["Sr", "4e", 0.2754, 0.0732, 0.7529], ["Pa", "2a", 0, 0, 0], ["V", "2d", 0.5, 0, 0.5], ["S", "4e", 0.1704, 0.0182, 0.2607], ["S", "4e", 0.2528, 0.6907, 0.0464], ["S", "4e", 0.3572, 0.207, 0.0478]], "relaxed_in": "r²SCAN", "before_relaxation": {"source": "a calculated one from the Alexandria database", "space_group": "P2_1/c", "cell": {"a": 6.793, "b": 7.11, "c": 11.84, "beta": 124.18}, "sites": [["Sr", "4e", 0.2747, 0.0711, 0.753], ["Pa", "2a", 0, 0, 0], ["V", "2d", 0.5, 0, 0.5], ["S", "4e", 0.1752, 0.0156, 0.2608], ["S", "4e", 0.2525, 0.6926, 0.044], ["S", "4e", 0.3556, 0.2113, 0.0449]]}}, "notes_on_the_results": {"notes": ["Through its 8 S, Sr shares faces with 1 Pa and 1 V, edges with 4 Sr, 2 Pa and 2 V, and corners with 6 Sr, 1 Pa and 1 V. Through its 6 S, Pa shares faces with 2 Sr, edges with 4 Sr, and corners with 2 Sr and 6 V. Through its 6 S, V shares faces with 2 Sr, edges with 4 Sr, and corners with 2 Sr and 6 Pa.", "The formation energy is relative to fcc Sr (ferromagnetic in r²SCAN, unlike the real metal; the moments lower that metal by about 8 meV per Sr atom), tetragonal Pa, bcc V and orthorhombic S₈.", "The band gap is indirect, from the zone-boundary point k = (0.5, 0.5, −0.5) to a point near k = (0.04, 0.23, 0.29). Both edges of the gap belong to the majority spin. The least direct gap within one spin lies at a point near k = (0.28, 0.3, −0.61). Here k is in the reciprocal axes of the conventional cell.", "Spin–orbit coupling changes the gap by at most a third, and on average narrows the direct gaps by under a third of the least one, so the bands are taken not to be inverted by it.", "Without a U, the gap in r²SCAN of a compound with moments on an open d shell can be several times too narrow."]}, "run_times": {"relaxation_and_ground_state": ["The learned potential PET-OMat, first guess at the structure, which DFT may not use (20 atoms): 9 s on 4 vCPUs (AMD EPYC).", "r²SCAN single point, 3 runs (20 atoms, 24 k-points): from 21 s (light settings) to 70 s (spin-polarised) on 4 vCPUs (Intel Xeon), summing to 2.2 min.", "r²SCAN single point, 18 runs (spin-polarised): from 14 s (20 atoms, 36 k-points, light settings) to 12 min (80 atoms, 32 k-points) on 16 vCPUs (Intel Xeon), summing to 28 min.", "r²SCAN relaxation, 2 runs (20 atoms, spin-polarised): 44 s (36 k-points, 5 steps) and 58 s (48 k-points, 6 steps) on 16 vCPUs.", "r²SCAN single point with band energies, 4 runs (20 atoms, spin-polarised): from 18 s (24 k-points, bands at 20 k-points) to 1.7 min (128 k-points, bands at 71 k-points) on 16 vCPUs (Intel Xeon), summing to 4.6 min.", "r²SCAN+SOC single point with band energies, 2 runs (20 atoms, 24 k-points): 92 s (with a search for the band edges over many further k-points) and 98 s (bands at 20 k-points) on 16 vCPUs (Intel Xeon).", "Together these used 10 vCPU-hours."]}}